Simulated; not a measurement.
{"reaction": "[Hf(OH)₆]²⁻ + Cl⁻ + H⁺ ⇌ [HfCl(OH)₅]²⁻ + H₂O", "what": "Exchange of hydroxide, oxide or water for Cl⁻, and a proton, to give Hf(IV) with 1 × chloride, at a net charge of −2", "ligand": {"name": "chloride", "as_a_neutral_molecule": "HCl", "SMILES_without_its_movable_protons,_and_with_its_donors_numbered": "[Cl-:1]"}, "about": "An equilibrium in water at 25 °C and infinite dilution, of the sort that decides what wet etches, cleans and polishes dissolve and keep in solution. A complex here has one central atom, and is given in its lowest form found, with whatever number of bound waters that has. Ions and ligands are crossed to fill series, so many of these species would really precipitate, polymerise or react further, or form too slowly to be seen, and none of that is considered.", "series": ["Exchange of hydroxide, oxide or water for Cl⁻, and a proton, to give M(IV) with 1 × chloride, at a net charge of −2", "Exchange of hydroxide, oxide or water for L, with a charge of −1, and a proton, to give Hf(IV) with 1 × L, at a net charge of −2", "Exchange of hydroxide, oxide or water for Cl⁻, and a proton, to give Hf(IV) with n × chloride, at a net charge of −2", "Exchange of hydroxide, oxide or water for Cl⁻, and a proton, to give Hf(IV) with 1 × chloride, at a net charge of q"], "method": {"solvent": "There are two models of the water, both inside a continuum. The fuller one gives each solute 12 explicit outer waters, beyond any that are bound to its centre. The other has no outer waters. The continuum has no hydrogen bonds, and hydrates small or highly charged ions too weakly, so without outer waters a reaction that neutralises charge is often too favourable by many powers of ten.", "structures": "The learned potential OrbMol-v2, with a cheap continuum and corrections from DFT, searched the number of bound waters, the donors, the protons' places, the shape and the conformation. The lowest forms were then relaxed in B3LYP-D4 by PySCF, in C-PCM water with SMD's radii, with def2-SVP on H to F, def2-TZVP on heavier atoms (less the main groups' f functions), and diffuse functions on N, chalcogens and halogens. They were ranked by their free energy in ωB97M-V, the main method, less 8 kJ/mol for each bound water, which is our estimate of its gain from outer waters. The lowest was given outer waters, as were any close second and any likely form with one or two more bound waters, which may last only among outer ones. The lowest of those was then taken, by that method and the potential's vibrations, or by DFT's own where those were in doubt. It's used in every method. The model with no outer waters uses the form from which that cluster was begun, which needn't be its own lowest. Except under its clusters, a species is described below as it is with no outer waters.", "outer_waters": "The learned potential searched about 250 arrangements of the outer waters on that form, and B3LYP-D4 relaxed the whole of the likeliest cluster in which the solute keeps its protons and ligands. Its vibrations are from one-sided differences of DFT's forces, less the potential's estimate of their anharmonic error. A solute X has the chemical potential of X(H₂O)₁₂, less that of (H₂O)₁₂ at a twelfth of the liquid's concentration. One minimum so stands for the liquid's many arrangements. Bound waters may come off as it relaxes, which leaves more than 12 outer ones, and those further ones are subtracted at water's own chemical potential. The solute's conformation isn't searched again among the waters, so it may keep an inner hydrogen bond that they would really open. A free ligand, or an ion with only water's ligands, usually has the mean of two or three independent searches. Any CCSD(T) value with outer waters is ωB97M-V's, plus what CCSD(T) changes in the reaction without them, in which each proton is for this counted as H₃O⁺ less H₂O. There is none if a species has another form among the waters.", "free_energies": "All methods share the terms for nuclear motion: a rigid rotor with B3LYP-D4's unscaled harmonic vibrations, from differences of its forces, with Grimme's free-rotor entropy for modes under about 100 cm⁻¹. Small imaginary wavenumbers, which waters' nearly free turns often give, count as real. The terms include the spin's multiplicity and the symmetry number, which for a complex and its clusters is that of its donors on the nearest ideal polyhedron, halved if it's chiral and its ligand isn't. A linear complex has the whole molecule's, if that is larger. Other forms, conformers and orbital degeneracy aren't counted. Solutes are at 1 mol/L, and water is the pure liquid.", "stand_ins": "So it searched again, with a closed-shell element standing in for the centre, for the forms and outer waters of [Hf(OH)₆]²⁻, and for the forms and outer waters of [HfCl(OH)₅]²⁻. DFT relaxed both results with the real element, and the second was taken if it was clearly lower or a new form.", "energies": "Final energies are single points by PySCF, in the def2-TZVPD basis with density fitting, in SMD's continuum of water at 25 °C, with SMD18's radii for Br and I and at least 2 Å for each metal. Elements past Kr have def2's scalar-relativistic core potentials, and there is no other relativity, no spin–orbit coupling and no counterpoise correction. The second continuum is C-PCM, with 1.2 times the van der Waals radii (1.32 Å for H, and at least 2.4 Å for metals) and no surface tensions. The values in a vacuum are on the same structures. There most ions with two or more negative charges don't bind their last electrons, which only the basis holds in. CCSD(T) is a composite estimate of its basis limit in a vacuum, with ωB97M-V's solvation energy added: Hartree–Fock in quadruple zeta, MP2's correlation extrapolated from triple and quadruple zeta (both by PySCF), and Psi4's DLPNO-CCSD(T) less its local MP2 in triple zeta, with its normal cut-offs, but for a tight one on pairs and looser ones on triples. The bases are jun-cc-pV(n+d)Z for H, B to F and Al to Cl, cc-pwCVnZ for the d block, and aug-cc-pwCVnZ less its highest diffuse shell for the heavier p block, with core potentials from Cu on. The d block's outer cores and the heavier p block's d shells are correlated, and other cores are frozen. On 14 small reactions of ours, the local approximation was 0.014 eV (0.6% of their mean size) from canonical CCSD(T) on average, and at most 0.04 eV (3%), and bound every complex a little too weakly.", "water": "With outer waters, a water molecule's chemical potential is the step from (H₂O)₁₂ to (H₂O)₁₃, by the means of about 16 searches of each. Without them, it's that of one molecule in the continuum, at 55.34 mol/L.", "protons": "With outer waters, the proton's chemical potential is calculated, as the step from (H₂O)₁₂ to H⁺(H₂O)₁₂. Without them it isn't calculated: its hydration free energy is −1112.5 kJ/mol, which Tissandier and colleagues derived from measurements (as given by Kelly, Cramer and Truhlar, J. Phys. Chem. B 111, 408).", "properties": "Charges, spins and Wiberg's bond orders are of ωB97M-V's orbitals in SMD, in intrinsic atomic orbitals that are built on the free atoms' Hartree–Fock orbitals. The frontier levels are that calculation's too, where the lowest empty one is often a diffuse state, and the dipole is about the centre of mass.", "tests": "Of 464 species that were searched again with twice the starts, 13 came out over 14 kJ/mol lower with outer waters, which is 2.5 powers of ten in a constant, and 13 as much higher. The largest fall was 25 kJ/mol. Of 925 searches of outer waters on ions that had several, 1 ended over 25 kJ/mol above their middle one, or the lower of two. Such a stray is left out, but wouldn't be noticed in a complex with a ligand, which nearly always has only one. In 189 reactions with no outer waters, ωB97M-V/def2-QZVPPD was 2.9 kJ/mol from the main method on average (4.2% of their free energies' mean size). In 189 reactions with no outer waters, ωB97M-V by Psi4 was 0.9 kJ/mol from the main method on average (1.3% of their free energies' mean size).", "runs": "The runs below include those on rival forms, whose warnings needn't apply to the forms that are used."}, "doubts": ["Some of these results are doubtful; see the notes after them."], "results": [{"model": "with 12 outer waters", "equation": "[Hf(OH)₆]²⁻ + Cl⁻ + H⁺ ⇌ [HfCl(OH)₅]²⁻ + H₂O", "known_error": "We found too few measured constants of this sort to check it. As a rough guide, this is the check of our binding constants. Against 553 binding constants that were measured, or follow from measured constants, ωB97M-V's values with 12 outer waters were 2.5 powers of ten off on average (50% of their mean size), with a mean error of +1.8.", "scatter": "Independent searches of one solute's outer waters scatter by about 6 kJ/mol, which here is a standard deviation of about 1.3 in the value.", "log₁₀ K of exchange": {"ωB97M-V": 5.5, "PBE0-D3(BJ)": 5.0, "r²SCAN-D4": 3.9, "CCSD(T)": 6.7}, "agreement": "The 4 methods agree in sign, and span 2.8, or 51% of ωB97M-V's value. They share the structures and the model of the water, whose errors aren't in that spread."}, {"model": "with no outer waters", "equation": "[Hf(OH)₆]²⁻ + Cl⁻ + H⁺ ⇌ [HfCl(OH)₅]²⁻ + H₂O", "known_error": "We found too few measured constants of this sort to check it. As a rough guide, this is the check of our binding constants. Against 553 binding constants that were measured, or follow from measured constants, ωB97M-V's values with no outer waters were 9.3 powers of ten off on average (185% of their mean size), with a mean error of +9.3.", "log₁₀ K of exchange": {"ωB97M-V": 13.4, "PBE0-D3(BJ)": 16.9, "r²SCAN-D4": 15.5, "LC-ωPBE-D3(BJ)": 16.7, "CCSD(T)": 16.2}, "agreement": "The 5 methods agree in sign, and span 3.5, or 26% of ωB97M-V's value. They share the structures and the model of the water, whose errors aren't in that spread.", "in_another_continuum": {"ωB97M-V in C-PCM": 12.9}}], "free_energy's_parts_kJ_per_mol": {"ωB97M-V energy in a vacuum": -1540.7, "ωB97M-V SMD solvation": 308.6, "the protons' cited hydration": 1112.5, "B3LYP-D4 nuclear motion, with spin and symmetry": 43.2, "total with no outer waters": -76.4, "ωB97M-V change to the model with outer waters": 44.8, "total with 12 outer waters": -31.6}, "species": [{"species": "[Hf(OH)₆]²⁻", "spin": "singlet", "coordination_number": 6, "shape": "octahedral", "bonds_to_the_centre": [{"donor": "OH", "B3LYP-D4_lengths_Å": [2.108, 2.112, 2.114, 2.118, 2.126, 2.126], "ωB97M-V_bond_orders": [0.65, 0.64, 0.63, 0.62, 0.61, 0.61]}], "ωB97M-V_charges_e": {"Hf": 1.63, "OH, on average": -0.6}, "most_positive_proton": {"on": "O", "ωB97M-V_charge_e": 0.374, "B3LYP-D4_bond_length_Å": 0.967}, "ωB97M-V_levels_eV": {"highest filled": -9.742, "lowest empty": 0.902}, "ωB97M-V_dipole_D": 4.45, "ωB97M-V_SMD_solvation_energy_kJ_per_mol": -929.7, "CCSD_T1_diagnostic": 0.016, "B3LYP-D4_zero_point_energy_kJ_per_mol": 187.4, "B3LYP-D4_symmetric_stretch_of_the_bonds_to_the_centre_cm⁻¹": 537, "symmetry_number": 24, "searched": {"relaxations by the learned potential": 528, "constitutions ranked by DFT": 17, "forms that DFT began to relax": 11}, "its_clusters_with_outer_waters": [{"hydrogen_bonds_given_to_the_outer_waters": 6, "hydrogen_bonds_taken_from_them": 11, "ωB97M-V_charge_on_them_e": -0.8, "B3LYP-D4_bonds_to_the_centre_Å": {"OH": [2.093, 2.116, 2.118, 2.132, 2.136, 2.139]}, "ωB97M-V_chemical_potential_less_that_with_no_outer_waters_kJ_per_mol": -43.4}, {"hydrogen_bonds_given_to_the_outer_waters": 4, "hydrogen_bonds_taken_from_them": 11, "ωB97M-V_charge_on_them_e": -0.84, "B3LYP-D4_bonds_to_the_centre_Å": {"OH": [2.063, 2.105, 2.118, 2.138, 2.14, 2.162]}, "ωB97M-V_chemical_potential_less_that_with_no_outer_waters_kJ_per_mol": -56.5}, {"hydrogen_bonds_given_to_the_outer_waters": 4, "hydrogen_bonds_taken_from_them": 11, "ωB97M-V_charge_on_them_e": -0.83, "B3LYP-D4_bonds_to_the_centre_Å": {"OH": [2.102, 2.112, 2.114, 2.127, 2.134, 2.139]}, "ωB97M-V_chemical_potential_less_that_with_no_outer_waters_kJ_per_mol": -53.1}]}, {"species": "Cl⁻", "spin": "singlet", "ωB97M-V_most_negative_donor's_charge_e": -1.0, "ωB97M-V_levels_eV": {"highest filled": -8.9, "lowest empty": 2.17}, "ωB97M-V_dipole_D": 0.0, "ωB97M-V_SMD_solvation_energy_kJ_per_mol": -269.7, "CCSD_T1_diagnostic": 0.0066, "B3LYP-D4_zero_point_energy_kJ_per_mol": 0.0, "symmetry_number": 1, "its_clusters_with_outer_waters": [{"hydrogen_bonds_given_to_the_outer_waters": 0, "hydrogen_bonds_taken_from_them": 4, "ωB97M-V_charge_on_them_e": -0.25, "ωB97M-V_chemical_potential_less_that_with_no_outer_waters_kJ_per_mol": -32.2}, {"hydrogen_bonds_given_to_the_outer_waters": 0, "hydrogen_bonds_taken_from_them": 4, "ωB97M-V_charge_on_them_e": -0.27, "ωB97M-V_chemical_potential_less_that_with_no_outer_waters_kJ_per_mol": -30.5}, {"hydrogen_bonds_given_to_the_outer_waters": 0, "hydrogen_bonds_taken_from_them": 4, "ωB97M-V_charge_on_them_e": -0.26, "ωB97M-V_chemical_potential_less_that_with_no_outer_waters_kJ_per_mol": -31.9}]}, {"species": "[HfCl(OH)₅]²⁻", "spin": "singlet", "coordination_number": 6, "shape": "octahedral", "opposite_each_other": ["Cl and OH", "OH and OH", "OH and OH"], "bonds_to_the_centre": [{"donor": "Cl", "B3LYP-D4_lengths_Å": [2.704], "ωB97M-V_bond_orders": [0.46]}, {"donor": "OH", "B3LYP-D4_lengths_Å": [2.062, 2.079, 2.089, 2.104, 2.107], "ωB97M-V_bond_orders": [0.72, 0.69, 0.67, 0.65, 0.64]}], "ωB97M-V_charges_e": {"Hf": 1.57, "Cl": -0.69, "OH, on average": -0.58}, "most_positive_proton": {"on": "O", "ωB97M-V_charge_e": 0.381, "B3LYP-D4_bond_length_Å": 0.967}, "ωB97M-V_levels_eV": {"highest filled": -9.477, "lowest empty": 0.827}, "ωB97M-V_dipole_D": 3.76, "ωB97M-V_SMD_solvation_energy_kJ_per_mol": -860.0, "CCSD_T1_diagnostic": 0.0153, "B3LYP-D4_zero_point_energy_kJ_per_mol": 159.4, "symmetry_number": 4, "searched": {"relaxations by the learned potential": 528, "constitutions ranked by DFT": 17, "forms that DFT began to relax": 13}, "B3LYP-D4_harmonic_wavenumbers_cm⁻¹": "89 96 106 130 139 148 170 187 195 203 212 246 253 262 282 407 412 425 441 470 481 490 532 548 560 3823 3833 3833 3840 3841", "B3LYP-D4_atoms_Å": "Hf 0.000 0.000 0.000; Cl -1.779 -1.604 -1.255; O -0.101 -1.187 1.735; O 1.393 -1.311 -0.840; O -1.709 1.021 0.599; O 1.366 1.194 0.980; O 0.120 1.238 -1.702; H 0.547 -1.894 1.850; H 1.093 -2.030 -1.411; H -2.585 0.736 0.308; H 1.701 1.955 0.485; H 0.806 1.052 -2.356", "its_clusters_with_outer_waters": [{"hydrogen_bonds_given_to_the_outer_waters": 2, "hydrogen_bonds_taken_from_them": 9, "ωB97M-V_charge_on_them_e": -0.64, "B3LYP-D4_bonds_to_the_centre_Å": {"Cl": [2.658], "OH": [2.064, 2.078, 2.078, 2.113, 2.136]}, "ωB97M-V_chemical_potential_less_that_with_no_outer_waters_kJ_per_mol": -39.7}], "the_first_cluster's_B3LYP-D4_atoms_Å": "Hf 0.000 0.000 0.000; Cl -1.790 -1.846 -0.671; O -0.265 -0.300 2.039; O 1.365 -1.613 -0.043; O -1.585 1.318 -0.097; O 1.409 1.469 0.418; O 0.423 0.255 -2.078; H 0.386 -0.845 2.506; H 1.100 -2.477 -0.386; H -2.359 1.169 -0.665; H 1.780 1.898 -0.373; H 0.831 -0.488 -2.544; O -1.221 3.969 -0.010; H -1.392 2.984 -0.030; H -0.518 4.058 0.667; O 3.802 -1.089 -1.193; H 2.899 -1.213 -0.804; H 3.979 -0.122 -1.172; O 3.325 0.945 2.243; H 4.173 0.911 1.775; H 2.654 1.152 1.537; O 2.030 2.387 -2.348; H 1.457 1.572 -2.332; H 1.386 3.127 -2.401; O 4.423 1.660 -1.248; H 4.461 1.997 -0.340; H 3.595 2.042 -1.625; O 0.776 3.595 1.925; H 1.073 2.808 1.387; H 1.583 4.073 2.164; O -0.168 4.116 -2.482; H -0.549 4.150 -1.560; H -0.231 5.017 -2.830; O -3.432 0.514 -2.293; H -3.018 -0.312 -1.979; H -2.717 0.973 -2.797; O -1.272 1.714 -3.568; H -0.636 1.133 -3.066; H -1.022 2.617 -3.280; O 2.599 -1.760 2.385; H 2.131 -1.785 1.510; H 2.862 -0.815 2.463; O -0.771 1.888 3.586; H -0.608 1.074 3.043; H -0.242 2.573 3.129; O 5.037 -2.307 0.997; H 4.708 -1.876 0.174; H 4.267 -2.223 1.600"}], "notes_on_the_results": {"doubts": ["[Hf(OH)₆]²⁻: In a cluster with outer waters: It has an imaginary wavenumber of 114i cm⁻¹, which was counted as real, so it may not be a minimum."]}, "run_times": ["a search by a learned potential (OrbMol-v2, with a cheap continuum), with single points by B3LYP-D4 in C-PCM water in PySCF, 3 runs (3 to 15 atoms): 18 to 163 s each on 8 vCPUs (AMD EPYC).", "relaxation of the likeliest forms by B3LYP-D4 in C-PCM water, in PySCF, 7 runs (12 to 16 atoms): 50 to 235 s each on 8 vCPUs (AMD EPYC, Intel Xeon).", "a search by a learned potential (OrbMol-v2, with a cheap continuum), with single points and forces by B3LYP-D4 in C-PCM water in PySCF, 2 runs (18 to 19 atoms): 141 to 246 s each on 8 vCPUs (AMD EPYC, Intel Xeon).", "a search by a learned potential (OrbMol-v2, with a cheap continuum and a closed-shell stand-in for the centre), with single points by B3LYP-D4 in C-PCM water in PySCF (13 atoms): 66 s on 8 vCPUs (Intel Xeon).", "a search by a learned potential (OrbMol-v2, with a cheap continuum and a closed-shell stand-in for the centre), with single points and forces by B3LYP-D4 in C-PCM water in PySCF, 3 runs (12 to 19 atoms): 123 to 197 s each on 8 vCPUs (AMD EPYC).", "relaxation of the likeliest forms by B3LYP-D4 in C-PCM water, in PySCF (3 atoms): 17 s on 4 vCPUs (AMD EPYC).", "vibrations by B3LYP-D4 in C-PCM water, in PySCF (3 atoms): 5 s on 4 vCPUs (AMD EPYC).", "def2-TZVPD single points in PySCF, in four functionals in SMD water, and in ωB97M-V also in C-PCM and a vacuum, 9 runs (1 to 13 atoms): 9 to 274 s each on 4 vCPUs (AMD EPYC).", "vibrations by B3LYP-D4 in C-PCM water, in PySCF, 2 runs (12 to 13 atoms): 148 to 157 s each on 16 vCPUs (AMD EPYC, Intel Xeon).", "a search for forms with more bound waters by a learned potential (OrbMol-v2, with a cheap continuum), with single points by B3LYP-D4 in C-PCM water in PySCF, 2 runs (18 to 19 atoms): 52 to 61 s each on 8 vCPUs (AMD EPYC, Intel Xeon).", "a search of outer waters by a learned potential (OrbMol-v2, with a cheap continuum), 7 runs (37 to 49 atoms): 419 to 1,081 s each on 32 vCPUs (AMD EPYC, Intel Xeon).", "relaxation with outer waters by B3LYP-D4 in C-PCM water, in PySCF, 11 runs (37 to 49 atoms): 310 to 1,644 s each on 16 vCPUs (AMD EPYC, Intel Xeon).", "a search of outer waters by a learned potential (OrbMol-v2, with a cheap continuum), with a closed-shell stand-in for the centre, 4 runs (48 to 49 atoms): 694 to 1,255 s each on 32 vCPUs (AMD EPYC, Intel Xeon).", "vibrations with outer waters by B3LYP-D4 in C-PCM water, in PySCF, 11 runs (37 to 49 atoms): 642 to 1,713 s each on 32 vCPUs (AMD EPYC, Intel Xeon).", "def2-TZVPD single points in PySCF, in three functionals in SMD water, 4 runs (48 to 49 atoms): 899 to 1,205 s each on 16 vCPUs (AMD EPYC, Intel Xeon).", "single point by B3LYP-D4 in C-PCM water, in PySCF (1 atoms): 11 s on 4 vCPUs (AMD EPYC).", "def2-TZVPD single points in PySCF, in three functionals in SMD water, 3 runs (37 atoms): 535 to 639 s each on 8 vCPUs (AMD EPYC, Intel Xeon)."]}